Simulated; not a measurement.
{"step": "CH3CHCHCH2* → CH2CHCHCH2* + H*", "face": "Ir(100)", "about": "Part of a network of reactions for the thermal atomic layer deposition of Ir on itself. The slab was cut from the crystal at rev-vdW-DF2's lattice (a = 3.859 Å), and is 7.7 Å thick, with its lowest 60% of atoms held. In rev-vdW-DF2 its surface energy is 22% above that of the lowest face that was tried, (111). In rev-vdW-DF2's tests of this slab with Cl, CO and an adatom, a finer k-mesh than the energies' moved an energy of adsorption by up to 0.009 eV (0.5%), a wider cell (where the site was the same) by 0.02 eV (0.9%), and more held layers by 0.06 eV (3.3%), where the percentages are of those energies' mean size. This face is as it was cut. A real clean Ir(100) takes on a denser, nearly hexagonal top layer, which many adsorbates undo, and which wasn't calculated.", "method": "Plane-wave PAW DFT in our DFT code. rev-vdW-DF2 made the structures and vibrations, from starts that learned potentials proposed, and r²SCAN+rVV10, optB88-vdW and RPBE are single points on those structures. optB88-vdW is close kin to rev-vdW-DF2, so their agreement shows little, and RPBE has no dispersion, so it binds large fragments too weakly. A star marks what is adsorbed. Each fragment is alone in its cell on a clean face, where a film that grows is crowded and rough. Energies are electronic, with no zero-point energy unless they say so. The slab is Ir80, with its lowest 48 atoms held, in a cell of 1.19 nm² by 25 Å, with a dipole correction. Its k-mesh is 2×2 shifted for structures and 3×3 shifted for energies, which are extrapolated from a Gaussian smearing of 0.2 eV. Each energy had a search for lower electronic states. rev-vdW-DF2's also tested for a magnet, and the other methods have spin only where it found one. Wavenumbers are with the slab held still, so by the reduced mass the stretch of a bond to one of its atoms is too low, by up to about half where that atom is much the lighter. Reactants and products are each at their lowest found, and apart, from runs that aren't among those timed here. Atoms count as bonded within 1.22 times the sum of their covalent radii plus 0.1 Å, and hollows of different stacking aren't told apart.", "search": "The learned potential PET-MAD began 18 scans and 40 guesses with the bonds half made, and refined the lowest, which it also tried at 24 other places. Another learned potential climbed from 32 copies of the lowest tops. DFT tried 3 of the lowest paths, and a lower one may exist. Moves between sites and conformers are taken to be faster than the step. One calculator jumped between all these structures, which is the likely cause of any warning on its trajectory's energy.", "known_errors": ["Against 15 barriers of small molecules on Ru, Rh, Ir and NiAl, derived from measurements (three are those of functionals that match molecular beams, one of them RPBE), the mean absolute error was 0.41 eV (46% of the mean size) in rev-vdW-DF2, 0.50 (55%) in r²SCAN+rVV10, 0.35 (39%) in optB88-vdW and 0.16 (18%) in RPBE. On average rev-vdW-DF2 put the 7 from the gas 0.56 eV (77%) too low, the 5 splittings on the surface 0.29 eV (31%) too low and the 3 recombinations 0.28 eV (22%) too high. In rev-vdW-DF2, 29 differences between them of over 0.2 eV (0.87 on average) were 58% off, and 86% had the right sign. So rev-vdW-DF2 missed our pass mark (0.2 eV and 25%, with differences under 50% off and 85% right in sign). RPBE met it. Trends between faces are barely tested. No measured case had a halogen, a precursor or a large ligand, or was on Mo or a silicide.", "A random 162 steps were searched again on PET-MAD alone, about three times as hard and from another seed. In rev-vdW-DF2 its top was over 0.1 eV lower (about 14% of a typical barrier) in 24, and that much higher in 11. Only 10 of the lower ones were converged saddles that lead to the products, and those were at most 0.5 eV lower.", "As a test of the program alone, VASP made r²SCAN+rVV10 single points on the same structures for 1099 steps of smaller fragments without spin. Its barriers differed from our DFT code's by a mean 0.004 eV (0.6% of their mean size), and by at most 0.03."], "outcome": "The top is a saddle that was converged on DFT's forces, with a negative curvature along its mode. DFT relaxations from its two sides gave the structures before and after it. Those could stop at 0.05 eV/Å, so either may be a shelf and no true minimum.", "top_above_the_reactants_eV": {"rev-vdW-DF2": 0.36, "r²SCAN+rVV10": 0.32, "optB88-vdW": 0.46, "RPBE": 0.53, "range": "0.21 eV, 50% of their mean size (0.14 eV without RPBE)"}, "reaction_energy_eV": {"rev-vdW-DF2": -0.65, "r²SCAN+rVV10": -0.76, "optB88-vdW": -0.57, "RPBE": -0.45, "range": "0.31 eV, 51% of their mean size (0.19 eV without RPBE)", "signs": "agree"}, "rates": {"about": "By transition-state theory, at kT/h over the highest in free energy of the top and the two sides, with no tunnelling, diffusion or count of equivalent paths. Where two fragments meet, a constant is per site, and is to be multiplied by both coverages. The adsorbate's atoms vibrate harmonically on a rigid slab, with imaginary modes and those under 50 cm⁻¹ raised to that, which understates the entropy of what is loosely bound.", "°C": [200, 300, 400], "forward": {"rev-vdW-DF2_zero_point_change_to_the_top_eV": -0.13, "rev-vdW-DF2_prefactor_over_the_top_at_300_°C_per_s": "1.4e+12", "log10_rate_constant_per_s": {"rev-vdW-DF2": [9.7, 10.1, 10.5], "r²SCAN+rVV10": [10.0, 10.4, 10.7], "optB88-vdW": [8.6, 9.3, 9.7], "RPBE": [7.9, 8.7, 9.2], "range": [2.1, 1.7, 1.5], "range_without_RPBE": [1.4, 1.1, 1.0]}}, "backward": {"rev-vdW-DF2_zero_point_change_to_the_top_eV": -0.01, "rev-vdW-DF2_prefactor_over_the_top_at_300_°C_per_s": "7.6e+12", "log10_rate_constant_per_s": {"rev-vdW-DF2": [2.2, 4.1, 5.4], "r²SCAN+rVV10": [1.4, 3.4, 4.9], "optB88-vdW": [2.0, 3.9, 5.3], "RPBE": [2.5, 4.4, 5.7], "range": [1.1, 1.0, 0.8], "range_without_RPBE": [0.8, 0.7, 0.5]}}}, "in_rev-vdW-DF2": {"apart": {"CH3CHCHCH2*": "C to 1 Ir (×3)", "CH2CHCHCH2*": "C to 1 Ir (×4)", "H*": "H to 2 Ir"}, "along_the_path": {"before": {"eV_against_the_top_on_the_structures_mesh": -0.29, "parting_C8–H10_Å": 1.1, "bonded": "C to 1 Ir (×3)"}, "top": {"eV_against_the_top_on_the_structures_mesh": 0.0, "parting_C8–H10_Å": 1.4, "bonded": "C to 1 Ir (×4); H to 1 Ir"}, "after": {"eV_against_the_top_on_the_structures_mesh": -0.71, "parting_C8–H10_Å": 2.37, "bonded": "C to 1 Ir (×4); H to 2 Ir"}}, "at_the_top": {"bonds_to_the_slab_Å": {"C1–Ir(s)": [2.13], "C4–Ir(s)": [2.32], "C6–Ir(s)": [2.19], "C8–Ir(s)": [2.33], "H10–Ir(s)": [1.72]}, "own_bonds_Å": {"C1–C4": 1.46, "C4–C6": 1.43, "C6–C8": 1.49, "C8–H10": 1.4}, "bader_charge_e": -0.01, "bader_charges_e": {"C1": -0.11, "C4": -0.07, "C6": -0.07, "C8": -0.12}, "work_function_eV": {"clean": 5.81, "with_it": 4.86}, "d_band_centre_of_the_bonded_atoms_when_clean_eV": -2.02, "largest_move_of_a_slab_atom_Å": 0.14, "wavenumbers_cm-1": "755i 94 115 144 287 332 389 447 512 544 632 709 798 834 890 906 991 1013 1042 1100 1140 1204 1342 1388 1399 1425 1747 2946 2971 3022 3034 3042 3054", "structure_Å": "C1 0.00 0.00 2.16; H2 0.21 1.03 2.48; H3 0.67 -0.72 2.64; C4 -1.41 -0.40 2.19; H5 -1.60 -1.45 2.45; C6 -2.55 0.46 2.22; H7 -3.47 0.01 2.62; C8 -2.48 1.94 2.32; H9 -3.14 2.34 3.10; H10 -3.41 2.56 1.48; H11 -1.48 2.36 2.49; Ir(s) 0.34 -0.15 0.06; Ir(s) -2.44 -0.18 0.13; Ir(s) -2.39 2.61 0.09"}}, "run_times": ["a search for a fragment's poses with the learned potential PET-MAD (91 atoms): 1,075 s on 16 vCPUs (Intel Xeon).", "a search for a step's saddles with the learned potential PET-MAD (91 atoms): 1,065 s on 16 vCPUs (AMD EPYC).", "rev-vdW-DF2 search for a saddle and its ends in our DFT code, with the learned potential PET-MAD choosing the steps (91 atoms): 1,504 s on 16 vCPUs (Intel Xeon).", "rev-vdW-DF2 relaxation of a slab in our DFT code (80 atoms): 58 s on 16 vCPUs (Intel Xeon).", "rev-vdW-DF2 single point on a slab in our DFT code, with a search for lower electronic states, 3 runs (80 to 91 atoms): 29 to 671 s each on 16 vCPUs (AMD EPYC, Intel Xeon).", "r²SCAN+rVV10 single point on a slab in our DFT code, with a search for lower electronic states, 2 runs (80 to 91 atoms): 193 to 207 s each on 16 vCPUs (AMD EPYC).", "optB88-vdW single point on a slab in our DFT code, with a search for lower electronic states, 2 runs (80 to 91 atoms): 49 to 68 s each on 16 vCPUs (AMD EPYC).", "RPBE single point on a slab in our DFT code, with a search for lower electronic states, 2 runs (80 to 91 atoms): 56 to 81 s each on 16 vCPUs (AMD EPYC, Intel Xeon).", "searches for saddles and their ends with a learned potential, and not DFT (91 atoms): 22 s on one shared H100.", "rev-vdW-DF2 force constants of an adsorbate by finite differences in our DFT code, 2 runs (91 atoms): 893 to 2,602 s each on 16 vCPUs (AMD EPYC, Intel Xeon)."]}